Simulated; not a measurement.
{"formula": "C8H6ClN3O", "space_group": "P-1", "property": "refractive index and optical absorption", "method": {"name": "r²SCAN+rVV10 by independent particles, moved to HSE06's gap, without excitons, local fields, phonons or spin–orbit coupling", "program": "dft", "known_error": "In our tests on three crystals of molecules or rare-gas atoms the refractive index was 6 to 9% too high, partly because their relaxed cells are denser than the measured ones."}, "notes": ["Local fields, which are strong in a molecule or a molecular ion, would lower the index most along its bonds, and can halve the birefringence, though they hardly changed a carbonate's.", "The onsets rest on HSE06's gap, which is too narrow in such crystals, and leave out excitons, which lower a real edge and so take back much of that error, or reverse it. In our two tests, that gap lay 0.3 and 0.4 eV above the measured edge of absorption.", "Coordinates of k are in the reciprocal axes of the conventional cell.", "The remaining notes are on the crystal's structure and ground state.", "In a crystal of molecules, the gap in r²SCAN+rVV10 was typically 35 to 45% narrower than by G₀W₀ in our tests."], "values": {"refractive_index_at_long_wavelengths": 1.82, "electronic_permittivity": 3.31, "refractive_index_at_589_nm": 1.87, "refractive_index_at_589_nm_by_polarisation": {"at 14° from b": 1.52, "at 28° from a": 1.92, "at 31° from c": 2.12}, "birefringence_at_long_wavelengths": 0.531, "birefringence_at_589_nm": 0.606, "abbe_number": 21, "onset_of_direct_absorption_at_1_per_μm_eV": 4.37, "onset_above_band_gap_eV": 0.09, "onset_of_direct_absorption_at_10_per_μm_eV": 4.42, "direct_absorption_at_589_nm_per_μm": 0, "efficiency_of_an_ideal_solar_cell_0.5_μm_thick_by_direct_absorption_percent": 0.0}, "structure": {"cell": {"a": 6.492, "b": 6.887, "c": 9.235, "alpha": 81.89, "beta": 86.67, "gamma": 71.15}, "sites": [["C", "2i", 0.0282, 0.2529, 0.4729], ["C", "2i", 0.044, 0.127, 0.7303], ["C", "2i", 0.0485, 0.3763, 0.2048], ["C", "2i", 0.1494, 0.1622, 0.599], ["C", "2i", 0.1814, 0.8198, 0.2663], ["C", "2i", 0.1978, 0.6952, 0.522], ["C", "2i", 0.3027, 0.7324, 0.3912], ["C", "2i", 0.4048, 0.3111, 0.2048], ["H", "2i", 0.1364, 0.0576, 0.8289], ["H", "2i", 0.2124, 0.4493, 0.0105], ["H", "2i", 0.2913, 0.6284, 0.6197], ["H", "2i", 0.3251, 0.1144, 0.5935], ["H", "2i", 0.4779, 0.6934, 0.3876], ["H", "2i", 0.433, 0.6946, 0.8331], ["O", "2i", 0.1435, 0.5705, 0.8335], ["N", "2i", 0.1365, 0.2914, 0.3409], ["N", "2i", 0.2254, 0.3877, 0.1197], ["N", "2i", 0.3589, 0.2505, 0.3388], ["Cl", "2i", 0.3169, 0.866, 0.1029]], "relaxed_in": "r²SCAN+rVV10", "starting_structure": "a measured one from the Crystallography Open Database"}, "ground_state": {"method": "r²SCAN+rVV10", "program": "dft", "energy_above_hull_meV_per_atom": 282, "magnetic_order": "none"}, "notes_on_the_results": {"notes": ["Every transition is moved up by 0.82 eV, which makes the least direct gap 4.37 eV, as in HSE06. The band gap in HSE06 is 4.29 eV, and without phonons nothing is absorbed between the two.", "The transition across r²SCAN+rVV10's least direct gap, at a point near k = (−0.02, 0.39, 0.08), is weak: its Kane energy 2|p|²/m is 0.46 eV, as a mean over polarisations. The first transition at that point whose mean Kane energy is 1 eV or more lies 0.42 eV higher. But absorption is strong just above that gap, so the transition across the least direct gap doesn't describe the edge.", "Some polarisation reaches 1 per μm at 4.37 eV, and at 4.77 eV all of them do, a spread of 0.40 eV. The first polarisation lies at 32° from c and the last at 16° from b, 85° apart.", "Up to 11 eV, the mean ε₂, smoothed by 0.1 eV, has 5 peaks, of which the lowest in energy and the most prominent are 4.5 at 4.9 eV, 4.2 at 6.1 eV, 1.4 at 8.0 eV and 1.9 at 8.8 eV.", "The remaining notes are on the crystal's structure and ground state.", "Its volume ends 6% smaller than in the measured structure from which it began. The calculation leaves out thermal and zero-point expansion."]}, "run_times": {"this_property": ["HSE06 single point with band energies (38 atoms, 18 k-points, bands at 8 k-points): 32 s on 16 vCPUs (AMD EPYC).", "r²SCAN+rVV10 single point with independent-particle optics (38 atoms, 48 k-points, 160 bands, k·p interpolation between the k-points): 28 s on 16 vCPUs (AMD EPYC).", "r²SCAN+rVV10 single point with independent-particle optics (38 atoms, 48 k-points, 1 k-point for the optics, 58 empty bands): 83 s on 16 vCPUs (Intel Xeon).", "Together these used 38 vCPU-minutes."]}}